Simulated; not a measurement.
{"formula": "MgAgGa4", "space_group": "F-43m", "property": "orbital make-up of the electronic states", "method": {"name": "r²SCAN, with Löwdin's projections of the states", "program": "our DFT code", "known_error": "In our tests on 61 crystals, our DFT code and VASP agreed within 0.05 eV on a centre and 1 point on a share nine times in ten, but another choice of orbitals often changes a share by 10 to 60% of itself, and typically moves a centre by 0.1 eV, or by 0.3 for an early metal's d and 0.7 for a metal's p."}, "notes": ["Our DFT code projects the states on free atoms' orbitals, made orthogonal by Löwdin's method, and our own script averages over energy, so counts and shares are approximate.", "A shell's centre is the mean energy of the middle 80% of its filled states, over all its element's atoms, and its marks are the means around their 10% and 90% points. Its count includes its share of the bonds, so a formally empty shell has one too.", "Energies are from the Fermi level, and states are counted down to −12 eV, or −17 for Ga 4s and Ga 4p. A shell may have gaps between its marks, so its centre is a mean and needn't be a level. Weight in a distant band can pull a mark far out, and the centre too.", "Densities of states are of both spins, and are converged to about 5%, except beside narrow peaks and in dips. Those at the Fermi level are averaged over about 0.1 eV, so beside a steep edge they take in its tail.", "The rest of the states lies in shells that aren't named, such as most elements' outer s, or in no orbital, as between the atoms. Most metals' empty p shells aren't projected on, so their neighbours' counts and shares take in part of that weight."], "values": {"filled_shells": {"Ag 4d": {"electrons_per_atom": 9.8, "centre_eV": -4.92, "lower_mark_eV": -5.6, "upper_mark_eV": -3.9}, "Ga 4s": {"electrons_per_atom": 1.2, "centre_eV": -5.95, "lower_mark_eV": -10.5, "upper_mark_eV": -0.9}, "Ga 4p": {"electrons_per_atom": 2.3, "centre_eV": -4.25, "lower_mark_eV": -9.1, "upper_mark_eV": -0.8}}, "states_at_the_fermi_level_per_eV_per_atom": 0.33, "mean_states_per_eV_per_atom_in_ranges_from_the_fermi_level": {"−1.5 to 0 eV": 0.34, "−0.3 to 0 eV": 0.35, "0 to 0.3 eV": 0.35, "0 to 1.5 eV": 0.37}, "shares_at_the_fermi_level_percent": {"Ga 4p": 56, "Ga 4s": 25, "Ag 4d": 3, "the rest": 16}, "states_at_the_fermi_level_per_eV_per_atom_of_its_element": {"Ag 4d": 0.06, "Ga 4s": 0.12, "Ga 4p": 0.28}}, "structure": {"cell": {"a": 7.62}, "sites": [["Mg", "4a", 0, 0, 0], ["Ag", "4c", 0.25, 0.25, 0.25], ["Ga", "16e", 0.625, 0.625, 0.625]], "relaxed_in": "r²SCAN", "starting_structure": "a calculated one from the Alexandria database"}, "ground_state": {"method": "r²SCAN", "program": "our DFT code", "energy_above_hull_meV_per_atom": 186, "magnetic_order": "none"}, "notes_on_the_results": {"notes": ["Within 1.5 eV of the Fermi level the density of states, per eV and atom and averaged over about 0.1 eV, is highest (0.39) at +0.70 eV. Within 1.5 eV of the Fermi level it is lowest (0.28) at −1.40 eV."]}, "run_times": {"this_property": ["Our DFT code, r²SCAN single point with density of states (6 atoms, 8×8×8 k-mesh, 15×15×15 k-mesh for the density of states): 31 s on 4 vCPUs (Intel Xeon)."]}}